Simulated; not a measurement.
{"formula": "MgZrIrAl", "space_group": "F-43m", "property": "effective masses", "method": {"name": "r²SCAN without spin–orbit coupling or phonons, as the bare bands' conductivity masses, averaged over each edge's carriers at 300 K", "program": "The DFT code and BoltzTraP2 26.3.1", "known_error": "In our tests against HSE06 with spin–orbit coupling, r²SCAN's mean masses were 8% off for the electrons of 12 semiconductors and 13% off for the holes of nine, which were mostly too light."}, "notes": ["The distance to the next band is the least at one k-point, among the states within 0.1 eV of the edge.", "Spin–orbit coupling splits a degenerate valence top, and in our tests on nine cubic crystals made the holes' density-of-states mass 1.8 times lighter.", "The remaining notes are on the crystal's structure and ground state.", "In an intermetallic compound, boride, carbide or silicide of a transition metal, the gap in r²SCAN can be too wide as well as too narrow."], "values": {"electron_mass_mₑ": 1.3, "electron_density_of_states_mass_mₑ": 2.7, "effective_density_of_conduction_states_at_300_K_per_cm3": 1.1e+20, "conduction_bottom_at": "X", "distance_to_the_next_conduction_band_eV": 0.39, "hole_mass_mₑ": 0.81, "hole_density_of_states_mass_mₑ": 3.2, "effective_density_of_valence_states_at_300_K_per_cm3": 1.4e+20, "valence_top_at": "L", "distance_to_the_next_valence_band_eV": 0.0}, "structure": {"cell": {"a": 6.422}, "sites": [["Mg", "4a", 0, 0, 0], ["Zr", "4c", 0.25, 0.25, 0.25], ["Ir", "4b", 0.5, 0.5, 0.5], ["Al", "4d", 0.75, 0.75, 0.75]], "relaxed_in": "r²SCAN", "starting_structure": "a calculated one from the Open Quantum Materials Database"}, "ground_state": {"method": "r²SCAN", "program": "dft", "energy_above_hull_meV_per_atom": 53, "magnetic_order": "none"}, "notes_on_the_results": {"notes": ["Two bands meet at the valence top, to within 5 meV."]}, "run_times": {"this_property": ["r²SCAN single point with band energies, 6 runs (4 atoms, 5×5×5 k-mesh): from 7 s (bands at 35 k-points) to 14 s (bands at 320 k-points) on 4 vCPUs (AMD EPYC), summing to 62 s.", "BoltzTraP2, band interpolation and Boltzmann transport (4 atoms, 4 bands, 481 irreducible k-points): 26 s on 4 vCPUs (Intel Xeon).", "Together these used 5.9 vCPU-minutes."]}}